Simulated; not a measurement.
{"title": "On bare NiO(100), one Ni atom takes 2 tfac", "sort": "removal by an acid", "process": "A model of a step in thermal atomic layer etching. Materials and reagents are varied systematically, so this pair needn't be a known or workable etch.", "surface": "bare NiO(100). The reacting atom is one of the top Ni atoms, chosen for its low coordination. It starts with 5 O as neighbours.", "notation": "Each energy is that of its equation's right side less the left, so it's negative where energy is released. What isn't in square brackets is a gas. tfac is trifluoroacetylacetonate.", "series": [{"series": "On oxides, a metal atom takes 2 tfac", "what_changes": "the surface", "here": "bare NiO(100)"}, {"series": "On the (100) face of a rock-salt oxide, a metal atom takes 2 tfac", "what_changes": "the compound", "here": "NiO"}, {"series": "On bare NiO(100), one Ni atom takes 2 of an anionic ligand", "what_changes": "the ligand", "here": "tfac"}, {"series": "On bare NiO(100), one Ni atom takes one tfac after another", "what_changes": "their number", "here": 2}, {"series": "On oxides, a metal atom takes as many tfac as its valence", "what_changes": "the surface", "here": "bare NiO(100)"}], "method": {"slab": "The slab was cut from the crystal, at r²SCAN+rVV10's lattice, as a stoichiometric and nonpolar one whose ending the learned potential PET-MAD chose. Both its sides were relaxed in r²SCAN+rVV10 before its lowest atoms were held. Its ions start in high spin, in an antiferromagnetic order. The searches for lower electronic states keep that order, and no Hubbard U is used. For this record DFT relaxed all but the 64 held atoms of the slab's 160 (Ni₈₀O₈₀), in a periodic cell of 11.75 by 12.08 Å at 76° (1.38 nm²) that is 27.5 Å high.", "dft": "Plane-wave PAW DFT in our DFT code, with a cutoff of 570 eV (around which the plane waves fade out), the Γ point alone, Gaussian smearing of 0.02 eV and a dipole correction. Each gas is one molecule in a box, at the same cutoff. Structures were converged on r²SCAN+rVV10's own forces, to 0.03 eV/Å unless a doubt says otherwise, by our optimiser, in which a learned potential only chooses the next point. Each energy is then a single point with a search for lower electronic states, magnetic ones included. The values in HSE06-D3(BJ), rev-vdW-DF2, RPBE and ωB97M-V are such single points on r²SCAN+rVV10's structures, and not those methods' own minima or saddles. RPBE has no dispersion term, so can put a state that dispersion binds, as it does a large adsorbed molecule, far too high.", "search": "Each changed surface was searched with the potential PET-MAD-S 1.6, learned from r²SCAN without spin, with D3(BJ) added, in 432 to 576 relaxations from random starts, short hot dynamics, ligands placed anew, hops of anions and hops of protons. That potential was shown Mg in place of Ni, and Zn for the reacting atom. The lowest forms were then annealed and ranked again by a second learned potential, for further starts. Only forms in which every ligand is whole and bonded to the reacting atom, and no other metal atom has moved by over 1.6 Å, were counted. Those counts include a deeper search, from new starts and with more moves of anions, for the surface with 1 tfac on its Ni atom and 1 H on its O atoms, the surface with 2 tfac on its Ni atom and 2 H on its O atoms and the surface without its Ni atom and with 2 H in its place. The vacancy was also searched without the limit on moves, which gained 0.1 eV at most. Molecules' shapes and spins were searched with the learned potential OrbMol-v2. DFT relaxed the lowest one or few of each, and its own lowest is given. A lower form may exist.", "crystal": "The bulk crystal is NiO in the space group Fm-3m, relaxed in r²SCAN+rVV10, with a 8×8×8 mesh of k-points. It starts as an antiferromagnet, and its largest moment in μB ends at 1.7 in HSE06-D3(BJ), 1.4 in RPBE, 1.3 in rev-vdW-DF2, 1.6 in r²SCAN+rVV10 and 1.7 in ωB97M-V."}, "known_errors": ["This sort missed our check against whether acetylacetone etches oxide powders continuously, a little or not at all, which tests only an order. Over 9 cases, the energy of an atom's whole removal from one flat face in r²SCAN+rVV10 put 7 of 20 like pairs (35%) in the measured order, where the mark was 75% and chance gives 50%. So these energies alone don't tell which oxides an acid etches. No other acid was tested. Split afterwards, 4 of 6 pairs of one valence were right, but only 3 of the other 14. The likely reason is that these energies lack the entropy of the gas that is used up, and so favour a metal that takes more ligands.", "A search with twice the effort and another seed led DFT to a form of one of the changed surfaces over 0.1 eV lower in 11 of 46 repeated cases (by up to 1.33 eV). Those repeats were made without any deeper search. On halides, slabs with 1.5 to 2.1 times the atoms changed 12 cases' energies by 0.076 eV on average (2.1% of their mean size), and by at most 0.22. VASP, on the same structures and where it found the same total moments, changed 26 cases' energies by 0.035 eV on average (1.3% of their mean size), and by at most 0.18. A finer k-mesh changed 24 cases' energies by 0.007 eV on average (0.2% of their mean size), and by at most 0.08.", "With two or more ligands on the atom, one search alone can miss a far lower form. ", "Molecules and crystals passed our check of the changes between like cases, against measured or tabulated enthalpies, which include the vibrations that these energies lack. r²SCAN+rVV10's mean errors, with their shares of the enthalpies' mean size, were 0.17 eV (5%) for 19 sublimations of halides, 0.10 eV (9%) for 13 gaseous dimers and adducts, 0.31 eV (33%) for 9 gas reactions that each exchange two to four F for Cl (half of it from InF₃ alone) and 0.33 eV (35%) for 4 reactions that form gaseous acetylacetonates. In the first two groups its values mostly lie above the enthalpies. On r²SCAN+rVV10's structures the four shares were 4, 8, 50 and 52% in HSE06-D3(BJ); 11, 10, 39 and 46% in rev-vdW-DF2; 43, 42, 41 and 53% in RPBE; 4, 5, 35 and 24% in ωB97M-V.", "Energies are electronic ones, extrapolated to no smearing, with no zero-point, thermal or entropy terms and no spin–orbit coupling. They hold for this slab and coverage, and the slab's size wasn't varied for this case.", "These are differences between minima. No barrier was calculated, nor any decomposition of the ligands, and each gas is the one written molecule, though some would condense or form larger ones."], "doubts": ["Some of these results are doubtful; see the notes after them."], "values": [{"quantity": "energy to take up the last ligand from its acid", "definition": "[the surface with 1 tfac on its Ni atom and 1 H on its O atoms] + Htfac → [the surface with 2 tfac on its Ni atom and 2 H on its O atoms]", "eV": {"r²SCAN+rVV10": -1.61, "HSE06-D3(BJ)": -1.29, "rev-vdW-DF2": -1.4, "RPBE": 0.05, "ωB97M-V": -1.45}, "agreement": "The 4 methods with dispersion agree on the sign, and span 0.32 eV, or 20% of r²SCAN+rVV10's value. RPBE, without dispersion, has the opposite sign to r²SCAN+rVV10."}, {"quantity": "energy for the atom to leave with its ligands", "definition": "[the surface with 2 tfac on its Ni atom and 2 H on its O atoms] → [the surface without its Ni atom and with 2 H in its place] + Ni(tfac)₂", "eV": {"r²SCAN+rVV10": 3.24, "HSE06-D3(BJ)": 3.07, "rev-vdW-DF2": 1.75, "RPBE": -1.17, "ωB97M-V": 3.42}, "agreement": "The 4 methods with dispersion agree on the sign, and span 1.67 eV, or 52% of r²SCAN+rVV10's value. RPBE, without dispersion, has the opposite sign to r²SCAN+rVV10."}, {"quantity": "energy of the whole removal from this site", "definition": "[the starting surface] + 2 Htfac → [the surface without its Ni atom and with 2 H in its place] + Ni(tfac)₂", "eV": {"r²SCAN+rVV10": -0.09, "HSE06-D3(BJ)": 0.37, "rev-vdW-DF2": -0.75, "RPBE": -0.42, "ωB97M-V": 0.28}, "agreement": "The 4 methods with dispersion disagree on the sign, and span 1.12 eV. RPBE, without dispersion, has the same sign as r²SCAN+rVV10."}, {"quantity": "energy of the whole removal from the bulk crystal", "definition": "[one Ni atom's share of the bulk crystal] + 2 Htfac → Ni(tfac)₂ + H₂O", "eV": {"r²SCAN+rVV10": 0.33, "HSE06-D3(BJ)": 0.57, "rev-vdW-DF2": -0.42, "RPBE": -0.72, "ωB97M-V": 0.53}, "agreement": "The 4 methods with dispersion disagree on the sign, and span 0.99 eV, at least twice the size of r²SCAN+rVV10's value. RPBE, without dispersion, has the opposite sign to r²SCAN+rVV10."}], "notes": ["With 2 tfac, the Ni atom has moved 2.9 Å from its site, and is already partly removed.", "For Ni(tfac)₂, a form whose total moment is 2 μB larger lies only 0.23 eV higher in r²SCAN+rVV10. The other methods didn't calculate it.", "HSE06-D3(BJ)'s values are less sure, since the program warned of the starting surface, the surface with 1 tfac on its Ni atom and 1 H on its O atoms, the surface with 2 tfac on its Ni atom and 2 H on its O atoms and the surface without its Ni atom and with 2 H in its place (dispersion reference change).", "D3's coefficients for Ni switch near these structures, by a step of about 0.08 eV for each such atom, so HSE06-D3(BJ)'s values, and any that build on them, are less sure."], "states": {"about": "All of these are r²SCAN+rVV10's, unless a key names another method. An atom's number is its place in the cell, and a bonded neighbour is any atom within about 1.3 times the sum of the covalent radii. Atoms' moments are Hirshfeld's. A slab's gap and edges are those of the whole thin slab at its k-points, surface states and underside included, so they aren't the material's own. Where a molecule has no bound empty level, its LUMO is a state of its box. The dipole is the whole cell's, and is positive where its positive end is on top. Numbers differ from state to state. Positions are those of the reacting atom, its ligands and their bonded neighbours, or of the atoms around a vacancy, with the vacuum along +z.", "each": [{"state": "the starting surface", "formula": "Ni₈₀O₈₀", "bonded_neighbours_Å": {"Ni76": "O123 2.05, O131 2.07, O142 2.07, O139 2.08, O138 2.08"}, "bonds_that_tie_it_to_the_surface_Å": {"Ni76": [2.05, 2.07, 2.07, 2.08, 2.08]}, "bader_charges_e": {"Ni76": 1.24}, "moments_muB": {"cell": 0.0, "Ni76": -1.6, "sizes on the other Ni": "1.55 to 1.60"}, "gap_eV": {"r²SCAN+rVV10": 1.92, "HSE06-D3(BJ)": 3.71}, "band_edges_from_the_vacuum_eV": {"r²SCAN+rVV10": {"highest_filled": -4.81, "lowest_empty": -2.89}, "HSE06-D3(BJ)": {"highest_filled": -5.58, "lowest_empty": -1.87}}, "dipole_e_Å": 0.0, "positions_Å": "Ni76 4.41 7.27 14.25; O123 4.41 7.30 12.20; O131 2.94 5.81 14.26; O138 2.94 8.74 14.26; O139 5.88 8.74 14.26; O142 5.88 5.81 14.26"}, {"state": "the surface with 1 tfac on its Ni atom and 1 H on its O atoms", "formula": "Ni₈₀C₅H₅O₈₂F₃", "other_starts_relaxed_by_dft_lie_higher_by_eV": [0.0, 0.0, 0.1, 0.11], "bonded_neighbours_Å": {"Ni76": "O131 2.03, O123 2.09, O138 2.09, O142 2.10, O139 2.20", "H161": "O139 1.00"}, "bonds_that_tie_it_to_the_surface_Å": {"Ni76": [2.03, 2.09, 2.09, 2.1, 2.2]}, "ligands'_bonds_to_metal_atoms_Å": ["tfac: O162–Ni72 2.15, O171–Ni76 2.22"], "rise_from_its_starting_place_Å": 0.06, "bader_charges_e": {"Ni76": 1.27, "O162": -1.21, "O171": -1.23, "sum over the ligands": -0.78}, "moments_muB": {"cell": 0.0, "Ni76": -1.59, "sizes on the other Ni": "1.55 to 1.60"}, "gap_eV": {"r²SCAN+rVV10": 1.87, "HSE06-D3(BJ)": 3.3}, "dipole_e_Å": -0.08}, {"state": "the surface with 2 tfac on its Ni atom and 2 H on its O atoms", "formula": "Ni₈₀C₁₀H₁₀O₈₄F₆", "other_starts_relaxed_by_dft_lie_higher_by_eV": [0.07, 0.08, 0.22, 0.22, 0.23, 0.34], "bonded_neighbours_Å": {"Ni76": "O142 1.98, O172 1.98, O163 1.98, O186 1.99, O177 2.01", "H161": "O139 0.98", "H162": "O131 0.97"}, "bonds_that_tie_it_to_the_surface_Å": {"Ni76": [1.98]}, "ligands'_bonds_to_metal_atoms_Å": ["tfac: O163–Ni76 1.98, O172–Ni76 1.98", "tfac: O177–Ni76 2.01, O186–Ni76 1.99"], "rise_from_its_starting_place_Å": 2.08, "bader_charges_e": {"Ni76": 1.3, "O163": -1.21, "O172": -1.22, "O177": -1.2, "O186": -1.23, "sum over the ligands": -1.55}, "moments_muB": {"cell": 0.0, "Ni76": -1.61, "sizes on the other Ni": "1.55 to 1.61"}, "gap_eV": {"r²SCAN+rVV10": 1.23, "HSE06-D3(BJ)": 2.46}, "band_edges_from_the_vacuum_eV": {"r²SCAN+rVV10": {"highest_filled": -4.29, "lowest_empty": -3.06}, "HSE06-D3(BJ)": {"highest_filled": -5.1, "lowest_empty": -2.65}}, "dipole_e_Å": 0.35, "positions_Å": "Ni76 5.94 5.85 16.33; O131 2.96 5.87 14.21; O139 5.98 8.84 14.36; O142 5.99 5.72 14.36; H161 5.56 8.44 15.14; H162 3.63 6.54 14.44; O163 4.96 7.55 16.59; C164 3.76 7.64 16.99; C165 3.32 9.06 17.37; F166 3.52 9.25 18.69; F167 2.03 9.31 17.13; F168 4.05 10.00 16.74; C169 2.86 6.61 17.20; C170 3.14 5.25 16.92; C171 2.04 4.25 17.10; O172 4.26 4.81 16.52; H173 1.87 6.86 17.56; H174 1.08 4.65 16.75; H175 1.92 4.02 18.16; H176 2.29 3.33 16.58; O177 7.03 4.18 16.52; C178 8.20 4.15 17.03; C179 8.69 2.74 17.43; F180 9.96 2.52 17.06; F181 8.64 2.61 18.77; F182 7.93 1.78 16.91; C183 9.05 5.21 17.27; C184 8.73 6.55 16.94; C185 9.76 7.61 17.15; O186 7.60 6.93 16.50; H187 10.02 5.01 17.70; H188 9.56 8.45 16.49; H189 10.78 7.23 17.00; H190 9.70 7.96 18.19"}, {"state": "Htfac", "formula": "C₅H₅O₂F₃", "bonded_neighbours_Å": {"H1": "O11 1.02"}, "bader_charges_e": {"H1": 0.65, "O11": -1.19}}, {"state": "the surface without its Ni atom and with 2 H in its place", "formula": "Ni₇₉H₂O₈₀", "other_starts_relaxed_by_dft_lie_higher_by_eV": [0.19], "bonded_neighbours_Å": {"H160": "O138 0.97", "H161": "O130 0.97", "O130": "H161 0.97, Ni52 2.09, Ni53 2.14, Ni66 2.16, Ni54 2.16", "O138": "H160 0.97, Ni73 2.09, Ni72 2.13, Ni71 2.15, Ni77 2.18", "O122": "Ni45 1.98, Ni52 2.02, Ni73 2.02, Ni70 2.05, Ni76 2.05", "O141": "Ni59 1.97, Ni77 2.04, Ni70 2.04, Ni54 2.04", "O137": "Ni78 1.96, Ni71 2.04, Ni76 2.04, Ni66 2.04"}, "moments_muB": {"cell": 2.0, "sizes on the other Ni": "1.54 to 1.61"}, "gap_eV": {"r²SCAN+rVV10": 1.74, "HSE06-D3(BJ)": 3.6}, "dipole_e_Å": 0.1, "positions_Å": "O122 4.41 7.29 12.10; O130 2.94 5.82 14.30; O137 2.82 8.86 14.29; O138 5.87 8.75 14.29; O141 5.99 5.70 14.28; H160 5.27 8.11 14.70; H161 3.56 6.43 14.72"}, {"state": "Ni(tfac)₂", "formula": "NiC₁₀H₈O₄F₆", "other_starts_relaxed_by_dft_lie_higher_by_eV": [0.23], "bonded_neighbours_Å": {"Ni1": "O2 1.82, O16 1.82, O11 1.83, O25 1.83"}, "bader_charges_e": {"Ni1": 1.14, "O2": -1.13, "O11": -1.14, "O16": -1.13, "O25": -1.14}, "homo_lumo_gap_eV": {"r²SCAN+rVV10": 2.23, "HSE06-D3(BJ)": 4.09}, "positions_Å": "Ni1 11.02 10.00 10.00; O2 11.62 8.79 11.23; C3 12.84 8.64 11.55; C4 13.02 7.55 12.61; F5 12.34 7.86 13.72; F6 12.56 6.37 12.16; F7 14.31 7.39 12.95; C8 13.93 9.32 11.06; C9 13.78 10.31 10.08; C10 14.97 11.03 9.53; O11 12.66 10.66 9.59; H12 14.92 9.08 11.43; H13 15.87 10.82 10.10; H14 14.78 12.10 9.52; H15 15.12 10.72 8.50; O16 10.41 11.21 8.77; C17 9.19 11.37 8.47; C18 9.01 12.46 7.41; F19 9.51 13.63 7.84; F20 9.65 12.13 6.28; F21 7.72 12.66 7.11; C22 8.09 10.70 8.97; C23 8.25 9.69 9.94; C24 7.06 8.95 10.45; O25 9.37 9.33 10.42; H26 7.11 10.96 8.62; H27 6.13 9.45 10.20; H28 7.14 8.82 11.53; H29 7.05 7.95 10.01"}, {"state": "H₂O", "formula": "H₂O", "bonded_neighbours_Å": {"H1": "O2 0.96"}, "bader_charges_e": {"H1": 0.57, "O2": -1.14}}]}, "notes_on_the_results": {"doubts": ["In the surface with 2 tfac on its Ni atom and 2 H on its O atoms the ligands come within 2.9 Å of their periodic images, so its energy is that of a crowded layer."]}, "run_times": ["r²SCAN+rVV10 relaxation in our DFT code, with the learned potential PET-MAD choosing the steps, 17 runs (160 to 190 atoms): 328 to 2,215 s each on 16 vCPUs (AMD EPYC, Intel Xeon).", "r²SCAN+rVV10 single point in our DFT code, with a search for lower electronic states, 17 runs (160 to 190 atoms): 174 to 818 s each on 16 vCPUs (AMD EPYC, AMD EPYC 9755, Intel Xeon).", "search for low forms with the learned potential PET-MAD and D3(BJ), 8 runs (161 to 190 atoms): 1,776 to 5,326 s each on 16 vCPUs (AMD EPYC, Intel Xeon).", "search for low forms with the learned potential PET-MAD and D3(BJ) (160 atoms): 2,071 s on 32 vCPUs (AMD EPYC).", "rev-vdW-DF2 single point in our DFT code, with a search for lower electronic states, 5 runs (160 to 190 atoms): 80 to 316 s each on 16 vCPUs (AMD EPYC, Intel Xeon).", "RPBE single point in our DFT code, with a search for lower electronic states, 5 runs (160 to 190 atoms): 66 to 208 s each on 16 vCPUs (AMD EPYC, AMD EPYC 9755, Intel Xeon).", "HSE06-D3(BJ) single point in our DFT code, with a search for lower electronic states, 2 runs (160 to 161 atoms): 31 to 34 s each on one H200.", "ωB97M-V single point in our DFT code, with a search for lower electronic states, 2 runs (160 to 161 atoms): 80 to 82 s each on one H200.", "anneals by molecular dynamics, and relaxations with a learned potential, and not DFT, 4 runs (161 to 190 atoms): 121 to 194 s each on one shared H100.", "HSE06-D3(BJ) single point in our DFT code, with a search for lower electronic states, 3 runs (161 to 190 atoms): 36 to 46 s each on one H100.", "ωB97M-V single point in our DFT code, with a search for lower electronic states, 3 runs (161 to 190 atoms): 92 to 117 s each on one H100.", "search for a molecule's low forms with the learned potential OrbMol-v2, 3 runs (3 to 29 atoms): 8 to 330 s each on 8 vCPUs (AMD EPYC).", "r²SCAN+rVV10 relaxation of a molecule in our DFT code, with the learned potential OrbMol-v2 choosing the steps, 4 runs (3 to 29 atoms): 14 to 394 s each on 16 vCPUs (AMD EPYC, Intel Xeon).", "r²SCAN+rVV10 single point of a molecule in our DFT code, with a search for lower electronic states, 3 runs (15 to 29 atoms): 43 to 184 s each on 16 vCPUs (AMD EPYC).", "rev-vdW-DF2 single point of a molecule in our DFT code, with a search for lower electronic states, 2 runs (15 to 29 atoms): 20 to 120 s each on 16 vCPUs (AMD EPYC, Intel Xeon).", "RPBE single point of a molecule in our DFT code, with a search for lower electronic states, 2 runs (15 to 29 atoms): 10 to 129 s each on 16 vCPUs (AMD EPYC, Intel Xeon).", "HSE06-D3(BJ) single point of a molecule in our DFT code, with a search for lower electronic states (15 atoms): 19 s on one H200.", "ωB97M-V single point of a molecule in our DFT code, with a search for lower electronic states (15 atoms): 22 s on one H200.", "HSE06-D3(BJ) single point of a molecule in our DFT code, with a search for lower electronic states (29 atoms): 43 s on one H100.", "ωB97M-V single point of a molecule in our DFT code, with a search for lower electronic states (29 atoms): 149 s on one H100.", "r²SCAN+rVV10 single point of a molecule in our DFT code, with a search for lower electronic states (3 atoms): 32 s on 8 vCPUs (AMD EPYC).", "rev-vdW-DF2 single point of a molecule in our DFT code, with a search for lower electronic states (3 atoms): 18 s on 8 vCPUs (AMD EPYC).", "RPBE single point of a molecule in our DFT code, with a search for lower electronic states (3 atoms): 11 s on 8 vCPUs (AMD EPYC).", "HSE06-D3(BJ) single point of a molecule in our DFT code, with a search for lower electronic states (3 atoms): 20 s on 8 vCPUs (AMD EPYC).", "ωB97M-V single point of a molecule in our DFT code, with a search for lower electronic states (3 atoms): 66 s on 8 vCPUs (AMD EPYC).", "r²SCAN+rVV10 single point of the bulk crystal in our DFT code, with a search for lower electronic states (4 atoms): 8 s on 16 vCPUs (AMD EPYC).", "rev-vdW-DF2 single point of the bulk crystal in our DFT code, with a search for lower electronic states (4 atoms): 5 s on 16 vCPUs (AMD EPYC).", "RPBE single point of the bulk crystal in our DFT code, with a search for lower electronic states (4 atoms): 6 s on 16 vCPUs (AMD EPYC).", "HSE06-D3(BJ) single point of the bulk crystal in our DFT code, with a search for lower electronic states (4 atoms): 15 s on one H100.", "ωB97M-V single point of the bulk crystal in our DFT code, with a search for lower electronic states (4 atoms): 19 s on one H100."]}